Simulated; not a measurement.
{"formula": "Ce2SnO2", "space_group": "I4/mmm", "property": "magnetic ordering temperature, exchange couplings and magnons", "method": {"name": "r²SCAN linear response, with a classical Monte Carlo", "program": "The DFT code and UppASD 6.0.2", "known_error": "Our tests had too few crystals with such spins to give its error, but a weak ferromagnet's temperature can be over ten times too high."}, "notes": ["These values belong to the calculated collinear order, which may well not be the real one, and another order would have others.", "The spins are turned slightly, with all the electrons free to relax, and the energy is mapped on E = −Σ J e·e over pairs of unit vectors, so a positive J favours parallel spins.", "The response is on a k-mesh of 1,125 points, with 62 empty bands and a smearing of 0.1 eV.", "The Curie–Weiss temperature is much rougher than an ordering temperature, and can have the wrong sign where couplings compete.", "The remaining notes are on the crystal's structure and ground state.", "r²SCAN leaves the 4f electron of trivalent Ce at the Fermi level, which can make an insulator a metal. A partly filled 4f shell has several states in r²SCAN, and a calculation can end in one that is up to 0.1 eV per atom above the lowest.", "Without a U, r²SCAN can turn an insulating oxide or halide with moments into a metal.", "r²SCAN can give a metal moments that are too large, or that the real one lacks, and can choose the wrong order."], "caution": "Some of these results are doubtful; see the notes after them.", "structure": {"cell": {"a": 3.964, "c": 13.681}, "sites": [["Ce", "4e", 0, 0, 0.3387], ["Sn", "2a", 0, 0, 0], ["O", "4d", 0, 0.5, 0.25]], "relaxed_in": "r²SCAN", "starting_structure": "a calculated one, made by putting other elements into a structure from the Materials Project or the Crystallography Open Database and relaxing it with the learned potential PET-OMat"}, "values": {"neel_temperature_K": null}, "ground_state": {"method": "r²SCAN", "program": "dft", "energy_above_hull_meV_per_atom": 0, "magnetic_order": "antiferromagnetic"}, "notes_on_the_results": {"notes": ["Because of the f moments of Ce, none of the figures below is given as a value.", "An oxide or a halide without a gap is often a false metal, whose couplings can be far from the real crystal's.", "In this calculation it is a metal. Its spins are Ce 0.71 μB, with what they induce around them. Spin–orbit coupling is left out, and the functional describes the f moments of Ce badly, so what follows may be far from the truth.", "The chief couplings in meV, each with the first atom's number of such neighbours and how their spins lie: Ce–Ce −0.38 (4 at 3.71 Å, opposed), +3.69 (4 at 3.96 Å, parallel), −1.54 (1 at 4.41 Å, opposed), +1.04 (4 at 5.61 Å, parallel), −0.34 (4 at 5.93 Å, opposed), −1.39 (4 at 7.14 Å, opposed). They are chosen by strength, number and nearness, and the strongest left out is Ce–Ce +0.38 (4 at 7.93 Å, parallel).", "All of one atom's couplings add up to: Ce +30.0 meV. In such a sum each counts as positive where it favours this order. The model fades them out between 7 and 14 Å, and each sum is of the faded ones, though the chief couplings are given whole. In the model, parallel spins lie 9.5 meV per spin above this order, with the structure held.", "In the model this order is stable against every small turn, so no spiral, canting or other order lies lower.", "In a classical Monte Carlo (UppASD) it orders at 92 K, against 116 K in mean field. Moments this small change their size as they turn, which the model leaves out, so the temperatures may be wrong by a factor of two or more. The Curie–Weiss temperature is +42 K.", "Magnons, by UppASD's linear spin-wave theory without anisotropy: their band is 111 meV wide, and long waves travel at 24 km/s in the fastest direction and 8.8 in the slowest. The higher magnons would be broadened by the electrons' spin flips. The model holds these small moments at a fixed size, so its magnons may be far off."]}, "run_times": {"this_property": ["r²SCAN single point (5 atoms, 147 k-points, spin-polarised, light settings): 40 s on 4 vCPUs (Intel Xeon).", "r²SCAN single point with exchange couplings (5 atoms, 1,125 k-points, spin-polarised): 8.0 min on 16 vCPUs (Intel Xeon).", "UppASD, classical Heisenberg Monte Carlo temperature scan with the model's ground state and spin waves (2 spins and 204 couplings per cell, supercells of some thousands of spins): 33 s on 16 vCPUs (Intel Xeon).", "Together these used 2.3 vCPU-hours."]}}